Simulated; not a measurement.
{"formula": "BaCu4TiO(PO4)4", "space_group": "P42_12", "property": "infrared spectrum", "method": {"name": "r²SCAN, from the harmonic vibrations at Γ and the Born charges, with those charges from Berry phases, and with the electronic permittivity in HSE06", "program": "dft", "known_error": "In our tests of r²SCAN on 200 measured infrared and Raman lines of 41 crystals, half of the frequencies were within 1.6% and nine in ten within 7%, soft ones worst, but no intensity was compared with a measurement; none of those tests was on a magnet."}, "notes": ["In our tests HSE06's electronic permittivity was 5% below the measured one in MnO, and 7 to 25% below PBEsol+U's in four oxides.", "By symmetry, the optical modes are 20A1 + 19B1 + 18B2, seen in Raman spectra alone; 20A2, seen in infrared spectra alone; and 41E, seen in both Raman and infrared spectra.", "Only a few kinds of bond are examined in naming a mode's motion, so it may also stretch others.", "The lines are at their harmonic, transverse frequencies. Stability away from Γ wasn't calculated. Intensities are areas, averaged over directions and for a mole of the formula as it's written. A relative one has the largest as 100, and is null where symmetry forbids the line. Brackets give the direction of the field that is absorbed. Only the main shares of the kinetic energy are given.", "The remaining notes are on the crystal's structure and ground state.", "r²SCAN can choose the wrong magnetic order, or give one to a crystal that really has none."], "caution": "The crystal's structure or ground state is in some doubt; see the notes after the results.", "structure": {"cell": {"a": 9.604, "c": 7.147}, "sites": [["Ba", "2a", 0, 0, 0], ["Cu", "8g", 0.0133, 0.2684, 0.4033], ["Ti", "2c", 0, 0.5, 0.9801], ["P", "8g", 0.1912, 0.7201, 0.7389], ["O", "2c", 0, 0.5, 0.2175], ["O", "8g", 0.1091, 0.6645, 0.9065], ["O", "8g", 0.123, 0.8379, 0.2698], ["O", "8g", 0.1346, 0.6512, 0.5545], ["O", "8g", 0.1543, 0.182, 0.2463]], "relaxed_in": "r²SCAN", "starting_structure": "a measured one from the Crystallography Open Database"}, "values": {"infrared_active_lines": 61, "strongest_line_cm-1": 1027, "its_intensity_km_per_mol": 6280, "total_intensity_km_per_mol": 21195, "highest_polar_longitudinal_frequency_cm-1": 1189, "lines": [{"frequency_cm-1": 53, "symmetry": "A1", "relative_intensity": null, "raman_active": true, "kinetic_energy": "O 57%, P 21%, Cu 21%"}, {"frequency_cm-1": 63, "symmetry": "E (⊥ c)", "relative_intensity": 0, "raman_active": true, "kinetic_energy": "O 30%, Cu 30%, Ba 29%"}, {"frequency_cm-1": 64, "symmetry": "E (⊥ c)", "relative_intensity": 0, "raman_active": true, "kinetic_energy": "Ba 66%, Cu 17%"}, {"frequency_cm-1": 76, "symmetry": "B1", "relative_intensity": null, "raman_active": true, "kinetic_energy": "Cu 75%"}, {"frequency_cm-1": 85, "symmetry": "E (⊥ c)", "relative_intensity": 2, "raman_active": true, "kinetic_energy": "Ba 36%, Cu 28%, O 24%"}, {"frequency_cm-1": 87, "symmetry": "B1", "relative_intensity": null, "raman_active": true, "kinetic_energy": "O 47%, P 22%, Cu 16%"}, {"frequency_cm-1": 97, "symmetry": "B2", "relative_intensity": null, "raman_active": true, "kinetic_energy": "Cu 88%"}, {"frequency_cm-1": 97, "symmetry": "E (⊥ c)", "relative_intensity": 0, "raman_active": true, "kinetic_energy": "Cu 38%, Ba 36%, O 17%"}, {"frequency_cm-1": 102, "symmetry": "B1", "relative_intensity": null, "raman_active": true, "kinetic_energy": "Ba 70%, Cu 16%"}, {"frequency_cm-1": 107, "symmetry": "A2 (∥ c)", "relative_intensity": 0, "raman_active": false, "kinetic_energy": "O 58%, Ba 20%"}, {"frequency_cm-1": 115, "symmetry": "A2 (∥ c)", "relative_intensity": 0, "raman_active": false, "kinetic_energy": "Ba 56%, O 21%, Cu 19%"}, {"frequency_cm-1": 117, "symmetry": "E (⊥ c)", "relative_intensity": 0, "raman_active": true, "kinetic_energy": "Cu 51%, O 35%"}, {"frequency_cm-1": 125, "symmetry": "E (⊥ c)", "relative_intensity": 0, "raman_active": true, "kinetic_energy": "Cu 50%, O 30%"}, {"frequency_cm-1": 136, "symmetry": "A1", "relative_intensity": null, "raman_active": true, "kinetic_energy": "Cu 91%"}, {"frequency_cm-1": 140, "symmetry": "B2", "relative_intensity": null, "raman_active": true, "kinetic_energy": "O 75%"}, {"frequency_cm-1": 147, "symmetry": "A2 (∥ c)", "relative_intensity": 2, "raman_active": false, "kinetic_energy": "Cu 73%, O 15%"}, {"frequency_cm-1": 153, "symmetry": "E (⊥ c)", "relative_intensity": 0, "raman_active": true, "kinetic_energy": "O 56%, Cu 27%"}, {"frequency_cm-1": 155, "symmetry": "A1", "relative_intensity": null, "raman_active": true, "kinetic_energy": "O 72%, Cu 28%"}, {"frequency_cm-1": 156, "symmetry": "E (⊥ c)", "relative_intensity": 0, "raman_active": true, "kinetic_energy": "O 77%"}, {"frequency_cm-1": 162, "symmetry": "B1", "relative_intensity": null, "raman_active": true, "kinetic_energy": "O 74%, P 18%"}, {"frequency_cm-1": 165, "symmetry": "B2", "relative_intensity": null, "raman_active": true, "kinetic_energy": "Cu 54%, O 44%"}, {"frequency_cm-1": 170, "symmetry": "E (⊥ c)", "relative_intensity": 0, "raman_active": true, "kinetic_energy": "O 74%, P 15%"}, {"frequency_cm-1": 170, "symmetry": "B1", "relative_intensity": null, "raman_active": true, "kinetic_energy": "Cu 73%, O 22%"}, {"frequency_cm-1": 174, "symmetry": "A1", "relative_intensity": null, "raman_active": true, "kinetic_energy": "Cu 53%, O 32%"}, {"frequency_cm-1": 175, "symmetry": "A2 (∥ c)", "relative_intensity": 0, "raman_active": false, "kinetic_energy": "O 98%"}, {"frequency_cm-1": 181, "symmetry": "E (⊥ c)", "relative_intensity": 0, "raman_active": true, "kinetic_energy": "O 62%, P 18%, Cu 18%"}, {"frequency_cm-1": 184, "symmetry": "B2", "relative_intensity": null, "raman_active": true, "kinetic_energy": "O 53%, Cu 25%, P 21%"}, {"frequency_cm-1": 201, "symmetry": "A1", "relative_intensity": null, "raman_active": true, "kinetic_energy": "Ti 46%, O 39%"}, {"frequency_cm-1": 202, "symmetry": "A2 (∥ c)", "relative_intensity": 0, "raman_active": false, "kinetic_energy": "Cu 62%, O 30%"}, {"frequency_cm-1": 203, "symmetry": "B1", "relative_intensity": null, "raman_active": true, "kinetic_energy": "O 73%, P 16%"}, {"frequency_cm-1": 203, "symmetry": "B2", "relative_intensity": null, "raman_active": true, "kinetic_energy": "O 75%, P 15%"}, {"frequency_cm-1": 204, "symmetry": "E (⊥ c)", "relative_intensity": 0, "raman_active": true, "kinetic_energy": "O 52%, Cu 24%"}, {"frequency_cm-1": 215, "symmetry": "E (⊥ c)", "relative_intensity": 0, "raman_active": true, "kinetic_energy": "O 72%, Cu 19%"}, {"frequency_cm-1": 217, "symmetry": "A1", "relative_intensity": null, "raman_active": true, "kinetic_energy": "O 84%"}, {"frequency_cm-1": 218, "symmetry": "E (⊥ c)", "relative_intensity": 2, "raman_active": true, "kinetic_energy": "O 85%"}, {"frequency_cm-1": 225, "symmetry": "E (⊥ c)", "relative_intensity": 0, "raman_active": true, "kinetic_energy": "O 62%, Cu 27%"}, {"frequency_cm-1": 234, "symmetry": "A1", "relative_intensity": null, "raman_active": true, "kinetic_energy": "O 74%"}, {"frequency_cm-1": 238, "symmetry": "A2 (∥ c)", "relative_intensity": 1, "raman_active": false, "kinetic_energy": "O 43%, Ti 35%"}, {"frequency_cm-1": 243, "symmetry": "B2", "relative_intensity": null, "raman_active": true, "kinetic_energy": "O 47%, Cu 40%"}, {"frequency_cm-1": 251, "symmetry": "B1", "relative_intensity": null, "raman_active": true, "kinetic_energy": "O 59%, Cu 40%"}, {"frequency_cm-1": 252, "symmetry": "E (⊥ c)", "relative_intensity": 0, "raman_active": true, "kinetic_energy": "O 56%, Cu 36%"}, {"frequency_cm-1": 259, "symmetry": "A2 (∥ c)", "relative_intensity": 1, "raman_active": false, "kinetic_energy": "O 51%, Cu 24%, Ti 19%"}, {"frequency_cm-1": 272, "symmetry": "E (⊥ c)", "relative_intensity": 3, "raman_active": true, "kinetic_energy": "O 64%, Cu 24%"}, {"frequency_cm-1": 295, "symmetry": "E (⊥ c)", "relative_intensity": 0, "raman_active": true, "kinetic_energy": "O 58%, Cu 30%"}, {"frequency_cm-1": 299, "symmetry": "A1", "relative_intensity": null, "raman_active": true, "kinetic_energy": "O 62%, Cu 20%"}, {"frequency_cm-1": 302, "symmetry": "A2 (∥ c)", "relative_intensity": 0, "raman_active": false, "kinetic_energy": "O 65%, Cu 22%"}, {"frequency_cm-1": 310, "symmetry": "E (⊥ c)", "relative_intensity": 11, "raman_active": true, "kinetic_energy": "O 64%, Cu 20%"}, {"frequency_cm-1": 316, "symmetry": "A1", "relative_intensity": null, "raman_active": true, "kinetic_energy": "O 55%, Cu 33%"}, {"frequency_cm-1": 316, "symmetry": "E (⊥ c)", "relative_intensity": 0, "raman_active": true, "kinetic_energy": "O 56%, Ti 20%, Cu 15%"}, {"frequency_cm-1": 320, "symmetry": "B2", "relative_intensity": null, "raman_active": true, "kinetic_energy": "O 74%, P 23%"}, {"frequency_cm-1": 328, "symmetry": "A2 (∥ c)", "relative_intensity": 0, "raman_active": false, "kinetic_energy": "O 59%, Cu 30%"}, {"frequency_cm-1": 328, "symmetry": "B1", "relative_intensity": null, "raman_active": true, "kinetic_energy": "O 72%, P 16%"}, {"frequency_cm-1": 337, "symmetry": "E (⊥ c)", "relative_intensity": 0, "raman_active": true, "kinetic_energy": "O 47%, Cu 28%"}, {"frequency_cm-1": 341, "symmetry": "B1", "relative_intensity": null, "raman_active": true, "kinetic_energy": "O 76%, Cu 20%"}, {"frequency_cm-1": 346, "symmetry": "B2", "relative_intensity": null, "raman_active": true, "kinetic_energy": "O 73%, Cu 19%"}, {"frequency_cm-1": 347, "symmetry": "E (⊥ c)", "relative_intensity": 1, "raman_active": true, "kinetic_energy": "O 71%"}, {"frequency_cm-1": 372, "symmetry": "B1", "relative_intensity": null, "raman_active": true, "kinetic_energy": "O 91%"}, {"frequency_cm-1": 376, "symmetry": "B2", "relative_intensity": null, "raman_active": true, "kinetic_energy": "O 74%, Cu 18%"}, {"frequency_cm-1": 395, "symmetry": "B1", "relative_intensity": null, "raman_active": true, "kinetic_energy": "O 80%"}, {"frequency_cm-1": 401, "symmetry": "B2", "relative_intensity": null, "raman_active": true, "kinetic_energy": "O 68%, Cu 23%"}, {"frequency_cm-1": 406, "symmetry": "E (⊥ c)", "relative_intensity": 2, "raman_active": true, "kinetic_energy": "O 88%"}, {"frequency_cm-1": 408, "symmetry": "A2 (∥ c)", "relative_intensity": 5, "raman_active": false, "kinetic_energy": "O 84%"}, {"frequency_cm-1": 410, "symmetry": "E (⊥ c)", "relative_intensity": 0, "raman_active": true, "kinetic_energy": "O 88%"}, {"frequency_cm-1": 421, "symmetry": "A1", "relative_intensity": null, "raman_active": true, "kinetic_energy": "O 76%, P 16%"}, {"frequency_cm-1": 431, "symmetry": "E (⊥ c)", "relative_intensity": 4, "raman_active": true, "kinetic_energy": "O 52%, Ti 33%"}, {"frequency_cm-1": 437, "symmetry": "E (⊥ c)", "relative_intensity": 25, "raman_active": true, "kinetic_energy": "O 59%, Ti 24%"}, {"frequency_cm-1": 442, "symmetry": "A1", "relative_intensity": null, "raman_active": true, "kinetic_energy": "O 73%"}, {"frequency_cm-1": 443, "symmetry": "A2 (∥ c)", "relative_intensity": 0, "raman_active": false, "kinetic_energy": "O 67%, P 22%"}, {"frequency_cm-1": 468, "symmetry": "A2 (∥ c)", "relative_intensity": 0, "raman_active": false, "kinetic_energy": "O 95%"}, {"frequency_cm-1": 510, "symmetry": "E (⊥ c)", "relative_intensity": 0, "raman_active": true, "kinetic_energy": "O 84%"}, {"frequency_cm-1": 518, "symmetry": "B1", "relative_intensity": null, "raman_active": true, "kinetic_energy": "O 63%, P 32%"}, {"frequency_cm-1": 531, "symmetry": "E (⊥ c)", "relative_intensity": 7, "raman_active": true, "kinetic_energy": "O 73%, P 25%"}, {"frequency_cm-1": 531, "symmetry": "B2", "relative_intensity": null, "raman_active": true, "kinetic_energy": "O 72%, P 28%"}, {"frequency_cm-1": 539, "symmetry": "A1", "relative_intensity": null, "raman_active": true, "kinetic_energy": "O 85%"}, {"frequency_cm-1": 546, "symmetry": "E (⊥ c)", "relative_intensity": 0, "raman_active": true, "kinetic_energy": "O 75%, P 24%"}, {"frequency_cm-1": 548, "symmetry": "B1", "relative_intensity": null, "raman_active": true, "kinetic_energy": "O 79%"}, {"frequency_cm-1": 550, "symmetry": "E (⊥ c)", "relative_intensity": 0, "raman_active": true, "kinetic_energy": "O 82%"}, {"frequency_cm-1": 558, "symmetry": "A1", "relative_intensity": null, "raman_active": true, "kinetic_energy": "O 74%, P 25%"}, {"frequency_cm-1": 559, "symmetry": "A2 (∥ c)", "relative_intensity": 0, "raman_active": false, "kinetic_energy": "O 76%, P 20%"}, {"frequency_cm-1": 560, "symmetry": "B2", "relative_intensity": null, "raman_active": true, "kinetic_energy": "O 92%"}, {"frequency_cm-1": 584, "symmetry": "B1", "relative_intensity": null, "raman_active": true, "kinetic_energy": "O 75%, P 22%"}, {"frequency_cm-1": 585, "symmetry": "A1", "relative_intensity": null, "raman_active": true, "kinetic_energy": "O 82%, P 18%"}, {"frequency_cm-1": 587, "symmetry": "A2 (∥ c)", "relative_intensity": 8, "raman_active": false, "kinetic_energy": "O 76%, P 21%"}, {"frequency_cm-1": 601, "symmetry": "E (⊥ c)", "relative_intensity": 1, "raman_active": true, "kinetic_energy": "O 71%, P 20%"}, {"frequency_cm-1": 613, "symmetry": "B2", "relative_intensity": null, "raman_active": true, "kinetic_energy": "O 82%, P 18%"}, {"frequency_cm-1": 623, "symmetry": "E (⊥ c)", "relative_intensity": 6, "raman_active": true, "kinetic_energy": "O 81%"}, {"frequency_cm-1": 628, "symmetry": "A2 (∥ c)", "relative_intensity": 2, "raman_active": false, "kinetic_energy": "O 76%, P 19%"}, {"frequency_cm-1": 644, "symmetry": "E (⊥ c)", "relative_intensity": 4, "raman_active": true, "kinetic_energy": "O 76%, P 18%"}, {"frequency_cm-1": 646, "symmetry": "B1", "relative_intensity": null, "raman_active": true, "kinetic_energy": "O 83%, P 17%"}, {"frequency_cm-1": 649, "symmetry": "A1", "relative_intensity": null, "raman_active": true, "kinetic_energy": "O 77%, P 19%"}, {"frequency_cm-1": 649, "symmetry": "E (⊥ c)", "relative_intensity": 3, "raman_active": true, "kinetic_energy": "O 77%, P 17%"}, {"frequency_cm-1": 673, "symmetry": "B2", "relative_intensity": null, "raman_active": true, "kinetic_energy": "O 84%"}, {"frequency_cm-1": 835, "symmetry": "A1", "relative_intensity": null, "raman_active": true, "kinetic_energy": "O 70%, Ti 27%"}, {"frequency_cm-1": 836, "symmetry": "A2 (∥ c)", "relative_intensity": 42, "raman_active": false, "kinetic_energy": "O 70%, Ti 26%"}, {"frequency_cm-1": 901, "symmetry": "B1", "relative_intensity": null, "raman_active": true, "kinetic_energy": "O 73%, P 27%", "motion": "stretches P–O"}, {"frequency_cm-1": 910, "symmetry": "B2", "relative_intensity": null, "raman_active": true, "kinetic_energy": "O 68%, P 32%", "motion": "stretches P–O"}, {"frequency_cm-1": 925, "symmetry": "E (⊥ c)", "relative_intensity": 1, "raman_active": true, "kinetic_energy": "O 70%, P 30%", "motion": "stretches P–O"}, {"frequency_cm-1": 928, "symmetry": "E (⊥ c)", "relative_intensity": 11, "raman_active": true, "kinetic_energy": "O 75%, P 24%", "motion": "stretches P–O"}, {"frequency_cm-1": 947, "symmetry": "A1", "relative_intensity": null, "raman_active": true, "kinetic_energy": "O 76%, P 23%", "motion": "stretches P–O"}, {"frequency_cm-1": 961, "symmetry": "A2 (∥ c)", "relative_intensity": 7, "raman_active": false, "kinetic_energy": "O 89%", "motion": "stretches P–O"}, {"frequency_cm-1": 973, "symmetry": "B1", "relative_intensity": null, "raman_active": true, "kinetic_energy": "O 87%", "motion": "stretches P–O"}, {"frequency_cm-1": 977, "symmetry": "B2", "relative_intensity": null, "raman_active": true, "kinetic_energy": "O 85%", "motion": "stretches P–O"}, {"frequency_cm-1": 989, "symmetry": "E (⊥ c)", "relative_intensity": 18, "raman_active": true, "kinetic_energy": "O 85%", "motion": "stretches P–O"}, {"frequency_cm-1": 990, "symmetry": "E (⊥ c)", "relative_intensity": 0, "raman_active": true, "kinetic_energy": "O 85%", "motion": "stretches P–O"}, {"frequency_cm-1": 1005, "symmetry": "A1", "relative_intensity": null, "raman_active": true, "kinetic_energy": "O 83%, P 17%", "motion": "stretches P–O"}, {"frequency_cm-1": 1016, "symmetry": "B1", "relative_intensity": null, "raman_active": true, "kinetic_energy": "O 63%, P 37%", "motion": "stretches P–O"}, {"frequency_cm-1": 1018, "symmetry": "B2", "relative_intensity": null, "raman_active": true, "kinetic_energy": "O 65%, P 35%", "motion": "stretches P–O"}, {"frequency_cm-1": 1024, "symmetry": "A2 (∥ c)", "relative_intensity": 4, "raman_active": false, "kinetic_energy": "O 60%, P 40%", "motion": "stretches P–O"}, {"frequency_cm-1": 1027, "symmetry": "E (⊥ c)", "relative_intensity": 100, "raman_active": true, "kinetic_energy": "O 60%, P 40%", "motion": "stretches P–O"}, {"frequency_cm-1": 1030, "symmetry": "E (⊥ c)", "relative_intensity": 20, "raman_active": true, "kinetic_energy": "O 62%, P 38%", "motion": "stretches P–O"}, {"frequency_cm-1": 1036, "symmetry": "A1", "relative_intensity": null, "raman_active": true, "kinetic_energy": "O 58%, P 42%", "motion": "stretches P–O"}, {"frequency_cm-1": 1048, "symmetry": "A2 (∥ c)", "relative_intensity": 18, "raman_active": false, "kinetic_energy": "O 72%, P 28%", "motion": "stretches P–O"}, {"frequency_cm-1": 1069, "symmetry": "E (⊥ c)", "relative_intensity": 2, "raman_active": true, "kinetic_energy": "O 59%, P 40%", "motion": "stretches P–O"}, {"frequency_cm-1": 1083, "symmetry": "E (⊥ c)", "relative_intensity": 3, "raman_active": true, "kinetic_energy": "O 59%, P 41%", "motion": "stretches P–O"}, {"frequency_cm-1": 1086, "symmetry": "B1", "relative_intensity": null, "raman_active": true, "kinetic_energy": "O 59%, P 41%", "motion": "stretches P–O"}, {"frequency_cm-1": 1123, "symmetry": "B2", "relative_intensity": null, "raman_active": true, "kinetic_energy": "O 58%, P 42%", "motion": "stretches P–O"}, {"frequency_cm-1": 1138, "symmetry": "A1", "relative_intensity": null, "raman_active": true, "kinetic_energy": "O 64%, P 35%", "motion": "stretches P–O"}, {"frequency_cm-1": 1158, "symmetry": "A2 (∥ c)", "relative_intensity": 12, "raman_active": false, "kinetic_energy": "O 62%, P 38%", "motion": "stretches P–O"}]}, "ground_state": {"method": "r²SCAN", "program": "dft", "energy_above_hull_meV_per_atom": 0, "magnetic_order": "antiferromagnetic"}, "notes_on_the_results": {"notes": ["The Born charges, as means over directions and each element's atoms, are 2.91 for Ba, 1.95 for Cu, 4.53 for Ti, 3.94 for P and −1.82 for O. A line's dipole needn't follow from the mean Born charges, since their principal values run from 1.28 to 2.71 for Cu and from −3.89 to −0.96 for O.", "The remaining notes are on the crystal's structure and ground state.", "Without a U, the gap in r²SCAN of a compound with moments on an open d shell can be several times too narrow."]}, "run_times": {"this_property": ["r²SCAN finite-difference Γ-point phonons with their ground state (54 atoms, 24 k-points, spin-polarised): 40 min on 16 vCPUs (Intel Xeon).", "r²SCAN single point with Berry-phase polarisation, 45 runs (54 atoms, 36 k-points, spin-polarised): 36 s to 2.6 min each on 16 vCPUs, summing to 73 min.", "HSE06 single point (54 atoms, 8 k-points, spin-polarised): 75 s on 16 vCPUs (AMD EPYC).", "HSE06 DFPT permittivity and Born charges with their ground state (54 atoms, 8 k-points, further k-points of its own for the field's response, spin-polarised): 27 min on 32 vCPUs (Intel Xeon).", "Together these used 45 vCPU-hours."]}}